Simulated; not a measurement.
{"title": "Next cycle's ligand exchange, on β-Si₃N₄(0001) with 6.0 NH₂ and 6.0 NH per nm²: first GaMe₃ binds at N–H and loses Me as CH₄; then NH₃ replaces the grafted group's Me with NH₂, releasing CH₄ (twice); and in this step Si₂Cl₆ binds at the grafted group's N–H and loses Cl as HCl", "sort": "next cycle's ligand exchange", "process": "Steps of this sort occur in a precursor's half-cycle of atomic layer deposition. These molecules and this surface are one of many combinations that were calculated for comparison, and need not be a working process.", "equation": "Ga–N–H* + Si₂Cl₆ → Ga–N–Si(SiCl₃)Cl₂* + HCl", "notation": "A star marks what is bound to the surface. The atoms before a grafted atom count the surface's hydrogens that its ligands have taken, and it may be bonded to more. Me is methyl and SiCl₃ is trichlorosilyl.", "surface": "β-Si₃N₄(0001) with 6.0 NH₂ and 6.0 NH per nm², carrying the product of N–H* + GaMe₃ → N–GaMe₂* + CH₄, and then of N–GaMe₂* + NH₃ → N–GaMe(NH₂)* + CH₄, and then of N–GaMe(NH₂)* + NH₃ → N–Ga(NH₂)₂* + CH₄. Its Ga atom is bonded to one N and one NH₂ of the face's own", "molecules": ["GaMe₃, trimethylgallium (TMGa)", "NH₃, ammonia", "Si₂Cl₆, hexachlorodisilane (HCDS)", "HCl, hydrogen chloride"], "series": [{"series": "on β-Si₃N₄(0001) with 6.0 NH₂ and 6.0 NH per nm²: first GaMe₃ binds at N–H and loses Me as CH₄; then NH₃ replaces the grafted group's Me with NH₂, releasing CH₄ (twice); and in this step a precursor of Si binds at the grafted group's N–H and loses Cl as HCl", "what_changes": "the rest of the precursor", "here": "Si₂Cl₆"}, {"series": "on β-Si₃N₄(0001) with 6.0 NH₂ and 6.0 NH per nm², at a grafted M–NH₂: Si₂Cl₆ binds at N–H and loses Cl as HCl", "what_changes": "the hydroxide or amide that is grafted beneath", "here": "Ga(NH₂)₂"}], "method": {"slab": "The slab was cut from the bulk crystal, with five atomic planes. Its lowest layers are held at the bulk's places, and their cut bonds are capped with H. Its top was annealed with the learned potential PET-MAD-S 1.6, and r²SCAN+rVV10 then chose among several forms. The cell has r²SCAN+rVV10's own lattice constants. The crystal's own narrow channels run straight through the slab, to its held back. For this record DFT relaxed all but the 60 held atoms of the slab's 165 (GaSi₄₅N₇₁H₄₈), in a periodic cell of 13.16 by 13.16 Å at 120° (1.50 nm²) that is 27.5 Å high. Any DFT that went into making the slab beforehand, as for its lattice constants, was done in our DFT code, another plane-wave PAW code.", "dft": "Plane-wave PAW DFT in VASP 6.6.1, with a cutoff of 500 eV, the Γ point alone, Gaussian smearing of 0.01 eV and a dipole correction. Each gas is one molecule in a box, at the same cutoff. The PAW datasets are VASP's Cl_h, Ga_d, H_GW, N_GW_new and Si, whose projectors are applied in real space on slabs. Structures were converged on r²SCAN+rVV10's own forces, to 0.03 eV/Å unless a doubt says otherwise, by our optimiser, in which a learned potential only chooses the next point. Each energy is then a single point from a fresh start, with its total moment held at a whole number. Where a closed shell on a slab had orbitals that polarise easily, or a narrow gap, a start with opposed moments was tried too, and a triplet if that won, if the gap was narrow or, in r²SCAN+rVV10, if one atom had filled and empty levels close together. A molecule with a small gap was tried at other total moments. Other methods began from r²SCAN+rVV10's moments, and on a slab kept an open shell's total. The lowest state is given, and that search can miss a lower one. The values in HSE06-D3(BJ), rev-vdW-DF2 and RPBE are such single points on r²SCAN+rVV10's structures, and not those methods' own minima or saddles. RPBE has no dispersion term, so can put a state that dispersion binds, as it does a large adsorbed molecule, far too high. Short launches in RPBE start each run, seed its spins, and print the charges of r²SCAN+rVV10's orbitals, which they then hold still. Their energies and forces, of which VASP can warn, aren't used.", "search": "Paths were searched with the potential PET-MAD (PET-MAD-S 1.6, learned from r²SCAN without spin), with D3(BJ) added. From 14 choices of reacting atoms it relaxed 224 poses with the bonds half made, tried to climb from 32 of them to saddles, and drove the bonds from 20 other starts, and found 26 paths, repeats included. The choices were of these sorts: at an NH₂ bonded to one Ga, with that group's own hydrogen; at an NH₂ bonded to one Ga, with the proton brought to an NH₂ bonded to one Si; at an NH₂ bonded to one Ga, with the proton brought to an NH bonded to two Si; at an NH₂ bonded to one Ga, with the proton brought to an NH₂ bonded to one Ga. A second learned potential made 173 further searches for saddles and relaxed 200 poses of the adsorbed gas. One of the lowest paths was then tried in DFT. Each saddle has a negative curvature in DFT, and was followed down on both sides. A lower path, or another reaction altogether, may exist. Any barrier between the gas and the path's start wasn't searched for in DFT.", "zero_point_terms": "They are harmonic, from the vibrations of 16 atoms at and around the reacting bonds, with all the others held. Each is for r²SCAN+rVV10's own states, and needn't suit a method whose value is between others. DFT's are from central differences of 0.03 Å, which soften the turning of an X–H, so that a free H₂'s or HF's reads up to about 200i cm⁻¹. "}, "known_errors": ["This sort of step missed our check against measurements. Against 4 measured apparent activation energies, of silanes with silica's OH and of water with Al–CH₃, with zero-point terms added, r²SCAN+rVV10 was off by 0.27 eV on average (31% of their mean size), and too low in 2. On the same structures the error was 0.26 eV (30%) in HSE06-D3(BJ), 0.28 eV (33%) in rev-vdW-DF2, 0.48 eV (56%) in RPBE. Of 5 differences over 0.3 eV between those cases, r²SCAN+rVV10 had the right sign in 3, and was off by 0.45 eV (55%) on average. One reference was measured in supercritical CO₂, and one is our slope through two measured rates. No barrier of a metal precursor, or on a nitride, was checked. As a rough test of energies, one molecule's ligand exchanges in r²SCAN+rVV10 released this share of a whole cycle's measured heat, which includes the film's condensation: 72% for Al₂O₃. These checks, and any counts of repeated searches, are from calculations in our DFT code, another code. On our DFT code's structures for 81 cases, VASP's barriers and energies differed from that code's by a mean 0.016 eV in r²SCAN+rVV10 (1.4% of their mean size), by 0.009 eV or less in HSE06-D3(BJ) and RPBE (under 1%), and by 0.031 eV in rev-vdW-DF2 (3%). In the 38 quickest of 64 cases that were repeated whole, r²SCAN+rVV10's values differed by a median 0.013 eV (1%). But three of those searches ended with another path or site, and had values up to fourfold, or 1.5 eV, apart.", "In 97 random steps of this kind, searched with one potential, a second search with twice the tries found a path more than 0.1 eV lower, or one with no barrier, in 16, where barriers averaged 0.9 eV. Three slower ones hadn't ended, and neither search can find a mechanism that wasn't among its routes.", "In our DFT code, a finer k-mesh moved barriers and reaction energies by under 0.01 eV on average (under 1%), and by 0.17 eV at most.", "Energies are electronic ones, extrapolated to no smearing, with no zero-point, thermal or entropy terms and no spin–orbit coupling. They hold for this slab and coverage, and the slab's size wasn't varied for this case."], "doubts": ["Some of these results are doubtful; see the notes after them."], "reacting_bonds": {"site_and_mechanism": "at an NH₂ bonded to one Ga, with the proton brought to an NH bonded to two Si (as the search began, since a pair that it drew together doesn't meet on the path)", "bonds_to_form": ["Si166–N158"], "bonds_to_break": ["N158–H160", "Si166–Cl171"], "pairs_that_the_search_drew_together": ["H160–Cl171", "H160–N98"]}, "outcome": "Three saddles were found on the path. The path's largest rise is from intermediate 4 to the products apart.", "values": [{"quantity": "barrier", "definition": "The energy of saddle 3 less that of intermediate 4. It's the path's largest rise from a minimum to a later saddle. In RPBE, another of the path's saddles or minima gives a larger value, which is the one given.", "eV": null}, {"quantity": "saddle's energy from the gas", "definition": "The energy of saddle 3 less that of the reactants apart. It's negative where the saddle lies below the gas's level.", "eV": null}, {"quantity": "reverse barrier", "definition": "The energy of saddle 1 less that of intermediate 4. It's the largest such rise on the way back from the path's end. In RPBE, another of the path's saddles or minima gives a larger value, which is the one given.", "eV": null}, {"quantity": "largest rise", "definition": "Each method's own largest rise from one state to a later one, between the reactants and the products, among the states that it calculated. In r²SCAN+rVV10 it's from intermediate 4 to the products apart.", "eV": null}, {"quantity": "adsorption energy", "definition": "The energy of intermediate 1 less that of the reactants apart. It's negative where the gas binds. In that state N158–Si166 formed already, though none of the step's bonds has parted. Only places near the reacting sites were searched.", "eV": {"r²SCAN+rVV10": -1.71, "HSE06-D3(BJ)": -1.8, "rev-vdW-DF2": -1.64, "RPBE": -0.48}, "agreement": "The slab's 3 methods with dispersion agree on the sign, and span 0.16 eV, or 9% of r²SCAN+rVV10's value. RPBE, without dispersion, has the same sign as r²SCAN+rVV10.", "zero_point_term_to_add_eV": {"r²SCAN+rVV10": 0.05}}, {"quantity": "reaction energy", "definition": "The energy of the products apart less that of the reactants apart. It's negative where the step releases energy. The surface after was relaxed from this path's end, and may not be in its lowest form.", "eV": {"r²SCAN+rVV10": -0.79, "HSE06-D3(BJ)": -0.96, "rev-vdW-DF2": -0.78, "RPBE": 0.01}, "agreement": "The slab's 3 methods with dispersion agree on the sign, and span 0.18 eV, or 23% of r²SCAN+rVV10's value.", "zero_point_term_to_add_eV": {"r²SCAN+rVV10": -0.13}}, {"quantity": "reaction energy before anything leaves", "definition": "The energy of the path's end less that of the reactants apart.", "eV": {"r²SCAN+rVV10": -1.29, "HSE06-D3(BJ)": -1.44, "rev-vdW-DF2": -1.24, "RPBE": -0.09}, "agreement": "The slab's 3 methods with dispersion agree on the sign, and span 0.20 eV, or 16% of r²SCAN+rVV10's value. RPBE, without dispersion, has the same sign as r²SCAN+rVV10.", "zero_point_term_to_add_eV": {"r²SCAN+rVV10": -0.1}}, {"quantity": "desorption energy of what leaves", "definition": "The energy of the products apart less that of the path's end. It includes the surface's relaxation afterwards, and no barrier to it was searched for.", "eV": {"r²SCAN+rVV10": 0.5, "HSE06-D3(BJ)": 0.47, "rev-vdW-DF2": 0.46, "RPBE": 0.1}, "agreement": "The slab's 3 methods with dispersion agree on the sign, and span 0.04 eV, or 8% of r²SCAN+rVV10's value. RPBE, without dispersion, has the same sign as r²SCAN+rVV10.", "zero_point_term_to_add_eV": {"r²SCAN+rVV10": -0.03}}], "notes": ["Where two minima follow each other on the path, the saddle between them wasn't located. They can differ in conformation or in bonding.", "A separate search over sites and conformers found no product of this equation alone that lies more than 0.05 eV below this path's.", "DFT's first path began with a bond already parted or formed, and the way there raised its top to -0.39 eV from the reactants apart in r²SCAN+rVV10. It then tried the proposed paths that start whole and whose saddles lay below that. This record gives the second path. The first's last energy is -0.54 eV.", "No rate is given, since the barrier or the vibrations that were calculated don't support one.", "HSE06-D3(BJ)'s exact exchange is on VASP's coarser grid (PRECFOCK = Fast). "], "states": {"about": "All of these are r²SCAN+rVV10's, unless a key names another method. An atom's number is its place in the cell, and a bonded neighbour is any atom within about 1.3 times the sum of the covalent radii, which at a saddle can be a mere contact. Energies count from the surface before the step, with any arriving gas far away. An imaginary wavenumber is from DFT's curvature along a direction that the optimiser's model gave, so its size is roughly a lower limit. Stiff vibrations are the harmonic ones above 1300 cm⁻¹, of the atoms around the reacting bonds alone. A slab's gap and edges are those of the whole thin slab at its k-points, surface states and underside included, so they aren't the material's own. Where a molecule has no bound empty level, its LUMO is a state of its box. The dipole is the whole cell's, and is positive where its positive end is on top. Bader's charges are from VASP's smooth valence density, in basins that critic2 found, and in tests lay up to 0.23 e from those of our DFT code (about 6% of Si's, and 10% of H's). Bader's charges are left out where their basins were doubtful, and on a slab with covalent bonds between like atoms, where their signs can mislead. Hirshfeld's are on another scale, and are usually several times smaller. ", "in_order": [{"state": "the surface before the step", "is": "a minimum", "lengths_Å": {"N158–H160": 1.02, "H160–N98": 3.96}, "stiff_vibrations_per_cm": [1585, 3339, 3365, 3516], "bonded_neighbours_Å": {"N98": "H130 1.02, Si71 1.71, Si87 1.71", "N158": "H160 1.02, H161 1.02, Ga157 1.88", "H160": "N158 1.02"}, "bader_charges_e": {"N98": -2.02, "N158": -1.46, "H160": 0.41}, "hirshfeld_charges_e": {"N98": -0.32, "N158": -0.33, "H160": 0.08}, "gap_eV": {"r²SCAN+rVV10": 3.74, "HSE06-D3(BJ)": 4.24}, "band_edges_from_the_vacuum_eV": {"r²SCAN+rVV10": {"highest_filled": -4.49}, "HSE06-D3(BJ)": {"highest_filled": -5.1, "lowest_empty": -0.86}}, "dipole_e_Å": 0.55}, {"state": "the arriving gas", "is": "a molecule of Si₂Cl₆", "lengths_Å": {"Si166–Cl171": 2.03}, "bonded_neighbours_Å": {"Si166": "Cl173 2.03, Cl171 2.03, Cl172 2.03, Si168 2.33", "Cl171": "Si166 2.03"}, "hirshfeld_charges_e": {"Si166": 0.26, "Cl171": -0.09}, "homo_lumo_gap_eV": {"r²SCAN+rVV10": 6.09, "HSE06-D3(BJ)": 6.83}}, {"state": "the path's start", "is": "a minimum", "energy_eV": -1.34, "lengths_Å": {"Si166–N158": 3.62, "N158–H160": 1.01, "Si166–Cl171": 2.2, "H160–Cl171": 2.71, "H160–N98": 3.8}, "stiff_vibrations_per_cm": [1597, 3324, 3399, 3526], "bonded_neighbours_Å": {"N98": "H130 1.02, Si87 1.71, Si71 1.71", "N158": "H160 1.01, H161 1.02, Ga157 1.83", "H160": "N158 1.01", "Si166": "N162 1.80, Cl172 2.06, Cl171 2.20, Cl173 2.39, Si168 2.35", "Cl171": "Si166 2.20"}, "hirshfeld_charges_e": {"N98": -0.32, "N158": -0.36, "H160": 0.06, "Si166": 0.28, "Cl171": -0.19}, "gap_eV": {"r²SCAN+rVV10": 4.16, "HSE06-D3(BJ)": 4.83}, "dipole_e_Å": -0.78, "other_bonds_since_the_reactants": "N162–Si166 formed"}, {"state": "saddle 1", "is": "a saddle", "energy_eV": -1.07, "lengths_Å": {"Si166–N158": 2.93, "N158–H160": 1.01, "Si166–Cl171": 2.25, "H160–Cl171": 2.74, "H160–N98": 3.29}, "angles_deg": {"H160–N158–Si166": 86, "Cl171–Si166–N158": 79}, "stiff_vibrations_per_cm": [1582, 3404, 3460, 3552], "bonded_neighbours_Å": {"N98": "H130 1.02, Si71 1.71, Si87 1.71", "N158": "H161 1.01, H160 1.01, Ga157 1.85", "H160": "N158 1.01", "Si166": "N162 1.85, Cl172 2.08, Cl171 2.25, Cl173 2.26, Si168 2.35", "Cl171": "Si166 2.25"}, "hirshfeld_charges_e": {"N98": -0.32, "N158": -0.34, "H160": 0.07, "Si166": 0.27, "Cl171": -0.19}, "gap_eV": {"r²SCAN+rVV10": 4.16, "HSE06-D3(BJ)": 4.88}, "dipole_e_Å": -1.01, "other_bonds_since_the_reactants": "N151–Ga157 and N162–Si166 formed"}, {"state": "intermediate 1", "is": "a minimum", "energy_eV": -1.71, "lengths_Å": {"Si166–N158": 1.91, "N158–H160": 1.02, "Si166–Cl171": 2.32, "H160–Cl171": 2.57, "H160–N98": 2.91}, "stiff_vibrations_per_cm": [1528, 3455, 3520, 3533], "bonded_neighbours_Å": {"N98": "H130 1.01, Si71 1.71, Si87 1.71", "N158": "H161 1.02, H160 1.02, Si166 1.91, Ga157 1.97", "H160": "N158 1.02", "Si166": "N158 1.91, N162 1.99, Cl172 2.20, Cl173 2.26, Cl171 2.32, Si168 2.37", "Cl171": "Si166 2.32"}, "bader_charges_e": {"N98": -1.99, "N158": -1.54, "H160": 0.45, "Si166": 2.47, "Cl171": -0.76}, "hirshfeld_charges_e": {"N98": -0.32, "N158": -0.24, "H160": 0.09, "Si166": 0.24, "Cl171": -0.2}, "gap_eV": {"r²SCAN+rVV10": 4.29, "HSE06-D3(BJ)": 4.95}, "dipole_e_Å": -1.48, "other_bonds_since_the_reactants": "N151–Ga157 and N162–Si166 formed"}, {"state": "intermediate 2", "is": "a minimum", "energy_eV": -1.71, "lengths_Å": {"Si166–N158": 1.91, "N158–H160": 1.02, "Si166–Cl171": 2.33, "H160–Cl171": 2.57, "H160–N98": 2.91}, "other_bonds_since_the_reactants": "N151–Ga157 and N162–Si166 formed"}, {"state": "saddle 2", "is": "a saddle", "energy_eV": -1.63, "lengths_Å": {"Si166–N158": 1.87, "N158–H160": 1.03, "Si166–Cl171": 2.79, "H160–Cl171": 2.27, "H160–N98": 2.93}, "angles_deg": {"H160–N158–Si166": 100, "Cl171–Si166–N158": 77}, "stiff_vibrations_per_cm": [1522, 3322, 3439, 3545], "bonded_neighbours_Å": {"N98": "H130 1.01, Si71 1.71, Si87 1.71", "N158": "H161 1.02, H160 1.03, Si166 1.87, Ga157 1.97", "H160": "N158 1.03", "Si166": "N158 1.87, N162 2.01, Cl173 2.15, Cl172 2.18, Si168 2.36", "Cl171": "none"}, "bader_charges_e": {"N98": -1.99, "N158": -1.61, "H160": 0.48, "Si166": 2.37, "Cl171": -0.73}, "hirshfeld_charges_e": {"N98": -0.32, "N158": -0.24, "H160": 0.08, "Si166": 0.27, "Cl171": -0.28}, "gap_eV": {"r²SCAN+rVV10": 4.23, "HSE06-D3(BJ)": 4.97}, "dipole_e_Å": -1.21, "other_bonds_since_the_reactants": "N151–Ga157 and N162–Si166 formed"}, {"state": "intermediate 3", "is": "a minimum", "energy_eV": -1.73, "lengths_Å": {"Si166–N158": 1.82, "N158–H160": 1.06, "Si166–Cl171": 3.57, "H160–Cl171": 2.02, "H160–N98": 3.21}, "other_bonds_since_the_reactants": "N151–Ga157 and N162–Si166 formed"}, {"state": "intermediate 4", "is": "a minimum", "energy_eV": -1.74, "lengths_Å": {"Si166–N158": 1.82, "N158–H160": 1.06, "Si166–Cl171": 3.49, "H160–Cl171": 2.01, "H160–N98": 3.17}, "stiff_vibrations_per_cm": [1570, 2775, 3271, 3537], "bonded_neighbours_Å": {"N98": "H130 1.01, Si71 1.71, Si87 1.72", "N158": "H161 1.03, H160 1.06, Si166 1.82, Ga157 1.97", "H160": "N158 1.06", "Si166": "N158 1.82, N162 2.01, Cl173 2.11, Cl172 2.20, Si168 2.36", "Cl171": "none"}, "bader_charges_e": {"N98": -1.99, "N158": -1.68, "H160": 0.5, "Si166": 2.37}, "hirshfeld_charges_e": {"N98": -0.32, "N158": -0.25, "H160": 0.06, "Si166": 0.3, "Cl171": -0.31}, "gap_eV": {"r²SCAN+rVV10": 4.17, "HSE06-D3(BJ)": 4.88}, "dipole_e_Å": -0.95, "other_bonds_since_the_reactants": "N151–Ga157 and N162–Si166 formed"}, {"state": "saddle 3", "is": "a saddle", "lengths_Å": {"Si166–N158": 1.71, "N158–H160": 2.34, "Si166–Cl171": 4.01, "H160–Cl171": 1.3, "H160–N98": 3.87}, "angles_deg": {"H160–N158–Si166": 86, "Cl171–Si166–N158": 64}, "imaginary_wavenumber_per_cm": 263, "stiff_vibrations_per_cm": [2705, 3384, 3482], "bonded_neighbours_Å": {"N98": "H130 1.02, Si71 1.71, Si87 1.71", "N158": "H161 1.02, Si166 1.71, Ga157 1.89", "H160": "Cl171 1.30", "Si166": "N158 1.71, N162 2.04, Cl173 2.13, Cl172 2.22, Si168 2.35", "Cl171": "H160 1.30"}, "bader_charges_e": {"N98": -2.0, "N158": -1.78, "H160": 0.34, "Si166": 2.54, "Cl171": -0.37}, "hirshfeld_charges_e": {"N98": -0.32, "N158": -0.36, "H160": 0.08, "Si166": 0.25, "Cl171": -0.07}, "gap_eV": {"r²SCAN+rVV10": 4.15, "HSE06-D3(BJ)": 4.85}, "dipole_e_Å": -0.73, "other_bonds_since_the_reactants": "N151–Ga157 and N162–Si166 formed"}, {"state": "the path's end", "is": "a minimum", "energy_eV": -1.29, "lengths_Å": {"Si166–N158": 1.69, "N158–H160": 3.73, "Si166–Cl171": 4.97, "H160–Cl171": 1.33, "H160–N98": 4.73}, "stiff_vibrations_per_cm": [2244, 3346, 3475], "bonded_neighbours_Å": {"N98": "H130 1.02, Si71 1.71, Si87 1.71", "N158": "H161 1.02, Si166 1.69, Ga157 1.87", "H160": "Cl171 1.33", "Si166": "N158 1.69, N162 1.96, Cl173 2.10, Cl172 2.34, Si168 2.35", "Cl171": "H160 1.33"}, "hirshfeld_charges_e": {"N98": -0.32, "N158": -0.37, "H160": 0.05, "Si166": 0.26, "Cl171": -0.12}, "gap_eV": {"r²SCAN+rVV10": 4.1, "HSE06-D3(BJ)": 4.83}, "dipole_e_Å": -0.63, "other_bonds_since_the_reactants": "N151–Ga157 and N162–Si166 formed"}, {"state": "the surface after the step", "is": "a minimum", "lengths_Å": {"Si166–N158": 1.69}, "stiff_vibrations_per_cm": [3347, 3453], "bonded_neighbours_Å": {"N98": "H130 1.02, Si71 1.71, Si87 1.71", "N158": "H161 1.02, Si166 1.69, Ga157 1.86", "Si166": "N158 1.69, N162 2.02, Cl173 2.11, Cl172 2.24, Si168 2.36"}, "bader_charges_e": {"N98": -2.0, "N158": -1.81, "Si166": 2.61}, "hirshfeld_charges_e": {"N98": -0.32, "N158": -0.37, "Si166": 0.26}, "gap_eV": {"r²SCAN+rVV10": 4.17, "HSE06-D3(BJ)": 4.82}, "band_edges_from_the_vacuum_eV": {"r²SCAN+rVV10": {"highest_filled": -5.94, "lowest_empty": -1.77}, "HSE06-D3(BJ)": {"highest_filled": -6.56, "lowest_empty": -1.73}}, "dipole_e_Å": -0.65, "other_bonds_since_the_reactants": "N151–Ga157 and N162–Si166 formed"}, {"state": "the leaving gas", "is": "a molecule of HCl", "lengths_Å": {"H160–Cl171": 1.28}, "stiff_vibrations_per_cm": [2974], "bonded_neighbours_Å": {"H160": "Cl171 1.28", "Cl171": "H160 1.28"}, "bader_charges_e": {"H160": 0.29, "Cl171": -0.29}, "hirshfeld_charges_e": {"H160": 0.11, "Cl171": -0.11}, "homo_lumo_gap_eV": {"r²SCAN+rVV10": 7.8, "HSE06-D3(BJ)": 8.31}}]}, "structures": {"about": "Positions in Å of the reacting groups and the atoms that hold them, with the vacuum along +z. The slab is periodic in its plane, so two bonded atoms may be printed a cell apart. The minima and saddles are r²SCAN+rVV10's.", "the path's start": "Si71 5.41 6.21 11.57; Si87 8.11 6.00 13.03; N98 6.42 6.21 12.95; H130 5.98 6.67 13.74; Ga157 4.26 9.00 14.56; N158 4.34 7.36 15.36; H160 4.87 7.34 16.22; H161 4.39 6.45 14.90; N162 4.56 10.18 16.20; Si166 3.70 9.97 17.77; Cl167 4.83 13.25 18.21; Si168 3.98 11.72 19.31; Cl169 2.26 12.37 20.17; Cl170 5.28 11.32 20.83; Cl171 5.35 8.72 18.50; Cl172 2.25 8.52 17.98; Cl173 2.05 11.43 16.83", "saddle 1": "Si71 5.41 6.20 11.56; Si87 8.10 6.01 13.04; N98 6.41 6.21 12.95; H130 5.95 6.68 13.73; Ga157 4.38 9.04 14.56; N158 4.49 7.48 15.54; H160 5.42 7.27 15.91; H161 4.08 6.61 15.24; N162 4.37 10.22 16.20; Si166 4.25 9.31 17.81; Cl167 4.95 12.72 18.33; Si168 4.45 11.01 19.42; Cl169 2.76 11.45 20.46; Cl170 5.93 10.72 20.78; Cl171 6.49 9.06 17.67; Cl172 4.04 7.48 18.78; Cl173 2.02 9.51 17.57", "saddle 2": "Si71 5.41 6.20 11.55; Si87 8.11 6.00 13.04; N98 6.42 6.20 12.93; H130 5.98 6.67 13.71; Ga157 4.49 9.12 14.56; N158 4.55 7.43 15.57; H160 5.50 7.02 15.59; H161 3.94 6.64 15.38; N162 4.59 9.83 16.40; Si166 4.44 8.05 17.33; Cl167 6.60 10.59 18.83; Si168 5.37 8.97 19.29; Cl169 3.86 9.81 20.42; Cl170 6.40 7.72 20.50; Cl171 7.17 7.61 17.00; Cl172 4.33 6.00 18.06; Cl173 2.32 8.38 17.50", "saddle 3": "Si71 5.42 6.20 11.57; Si87 8.13 6.00 13.03; N98 6.43 6.19 12.95; H130 5.97 6.56 13.78; Ga157 4.45 9.05 14.55; N158 4.44 7.47 15.58; H160 5.81 5.98 16.76; H161 4.24 6.53 15.26; N162 4.36 9.85 16.37; Si166 3.92 8.01 17.13; Cl167 7.25 8.95 17.99; Si168 5.41 8.50 18.88; Cl169 4.82 10.24 19.79; Cl170 5.78 7.13 20.33; Cl171 6.81 5.23 17.11; Cl172 3.40 5.97 17.82; Cl173 1.99 8.76 17.61", "the path's end": "Si71 5.42 6.20 11.57; Si87 8.12 6.00 13.03; N98 6.42 6.20 12.95; H130 5.96 6.55 13.78; Ga157 4.44 9.04 14.50; N158 4.48 7.44 15.48; H160 5.88 4.54 17.34; H161 4.40 6.47 15.19; N162 4.43 9.80 16.34; Si166 4.42 7.99 17.07; Cl167 7.87 7.04 17.53; Si168 6.40 8.27 18.31; Cl169 7.21 10.19 18.05; Cl170 6.29 7.97 20.32; Cl171 6.70 3.57 16.93; Cl172 4.44 5.81 17.94; Cl173 2.62 8.36 18.09"}, "notes_on_the_results": {"doubts": ["At saddle 3 none of the step's own bonds is clearly forming or breaking: each is either well beyond a bond's length or little changed by the unstable mode, in which H160 moves most. So it's either a very loose saddle or that of another motion on the way, such as a group's turning. Values that rest on it are this path's, and a better path may lie lower."]}, "run_times": ["search for the lowest product with the learned potential PET-MAD and D3(BJ), 4 runs (170 to 173 atoms): 814 to 1,481 s each on 16 vCPUs (AMD EPYC).", "first guesses at the step's saddles with the learned potential PET-MAD and D3(BJ), 4 runs (170 to 173 atoms): 449 to 1,197 s each on 16 vCPUs (AMD EPYC, Intel Xeon).", "relaxations with a learned potential, and not DFT, 5 runs (165 to 173 atoms): 34 to 54 s each on one shared H100.", "checks of the proposed structures with the learned potential PET-MAD and D3(BJ), 5 runs (170 to 173 atoms): 36 to 3,165 s each on 8 vCPUs (AMD EPYC, Intel Xeon).", "r²SCAN+rVV10 relaxation in VASP, with the learned potential PET-MAD choosing the steps, 26 runs (159 to 173 atoms): 414 to 1,737 s each on 32 vCPUs (AMD EPYC, Intel Xeon).", "r²SCAN+rVV10 single point in VASP, after a rough start in RPBE, 42 runs (159 to 173 atoms): 274 to 1,394 s each on 32 vCPUs (AMD EPYC, Intel Xeon).", "r²SCAN+rVV10 relaxation of a molecule in VASP, with the learned potential PET-MAD choosing the steps, 5 runs (2 to 13 atoms): 66 to 668 s each on 8 vCPUs (AMD EPYC, Intel Xeon).", "r²SCAN+rVV10 single point of a molecule in VASP, after a rough start in RPBE, 5 runs (2 to 13 atoms): 96 to 241 s each on 8 vCPUs (AMD EPYC).", "search for the step's paths with the learned potential PET-MAD and D3(BJ) (173 atoms): 9,300 s on 16 vCPUs (Intel Xeon).", "searches for saddles and their ends with a learned potential, and not DFT, 3 runs (173 atoms): 28 to 644 s each on one shared H100.", "turning groups about their bonds, with no energies: 5 s on 4 vCPUs (Intel Xeon).", "r²SCAN+rVV10 search for saddles and their ends in VASP, with the learned potential PET-MAD choosing the steps, 3 runs (173 atoms): 13,269 to 25,312 s each on 32 vCPUs (AMD EPYC, Intel Xeon).", "rev-vdW-DF2 single point in VASP, after a rough start in RPBE, 17 runs (165 to 173 atoms): 273 to 478 s each on 16 vCPUs (AMD EPYC, Intel Xeon).", "RPBE single point in VASP, after a rough start in RPBE, 17 runs (165 to 173 atoms): 230 to 401 s each on 16 vCPUs (AMD EPYC, Intel Xeon).", "HSE06-D3(BJ) single point in VASP, after a rough start in RPBE, 17 runs (165 to 173 atoms): 369 to 1,945 s each on 32 vCPUs (AMD EPYC, Intel Xeon).", "rev-vdW-DF2 single point of a molecule in VASP, after a rough start in RPBE, 3 runs (2 to 8 atoms): 31 to 82 s each on 8 vCPUs (AMD EPYC).", "RPBE single point of a molecule in VASP, after a rough start in RPBE, 3 runs (2 to 8 atoms): 17 to 45 s each on 8 vCPUs (AMD EPYC).", "HSE06-D3(BJ) single point of a molecule in VASP, after a rough start in RPBE, 3 runs (2 to 8 atoms): 24 to 70 s each on 8 vCPUs (AMD EPYC).", "r²SCAN+rVV10 force constants by finite differences in VASP, 17 runs (165 to 173 atoms): 5,343 to 20,055 s each on 32 vCPUs (AMD EPYC, Intel Xeon).", "r²SCAN+rVV10 force constants by finite differences in VASP, 3 runs (2 to 8 atoms): 279 to 2,089 s each on 8 vCPUs (AMD EPYC)."]}